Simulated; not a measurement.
{"formula": "SrPtAuIn", "space_group": "R3m", "property": "plasma frequency and Fermi velocity", "method": {"name": "r²SCAN", "program": "The DFT code and BoltzTraP2 26.3.1", "known_error": "In our tests on 28 metals, its plasma frequencies missed the measured ones by 13% in the median and were mostly too high, most of all in the magnets Fe and FeSn, at 1.7 and 2.6 times the measured."}, "notes": ["BoltzTraP2 interpolated the bands from 208 irreducible k-points. The sums over the Fermi surface are at 300 K, without spin–orbit coupling. The plasma frequency is Drude's, unscreened. All electrons are taken to have one mean free path λ, which isn't calculated. Correlations that make electrons heavier are left out."], "values": {"plasma_frequency_eV": 5.7, "rms_fermi_velocity_1e5_m_per_s": 8.41, "resistivity_times_mean_free_path_1e-16_ohm_m2": 14.0, "lowest_plasma_frequency_eV": 3.3, "highest_plasma_frequency_eV": 6.58, "resistivity_times_mean_free_path_along_best_axis_1e-16_ohm_m2": 11.0, "resistivity_times_mean_free_path_along_worst_axis_1e-16_ohm_m2": 30.9}, "structure": {"cell": {"a": 4.675, "c": 15.621}, "sites": [["Sr", "3a", 0, 0, 0], ["Pt", "3a", 0, 0, 0.1995], ["Au", "3a", 0, 0, 0.7942], ["In", "3a", 0, 0, 0.5152]], "relaxed_in": "r²SCAN", "starting_structure": "a calculated one from the Alexandria database"}, "ground_state": {"method": "r²SCAN", "program": "dft", "energy_above_hull_meV_per_atom": 85, "magnetic_order": "none"}, "notes_on_the_results": {"notes": ["The plasma frequency is 6.58 eV in the ab plane and 3.30 along c, with a root mean square of 5.70. On their own k-mesh, these sums have 0.43 states per eV and atom at the Fermi level.", "The resistivity times λ is 11.0 × 10⁻¹⁶ Ω m² in the ab plane and 30.9 along c, with a harmonic mean of 14.0."]}, "run_times": {"this_property": ["r²SCAN single point with band energies, 3 runs (4 atoms, 675 k-points): from 11 s (bands at 80 k-points) to 35 s (bands at 320 k-points) on 4 vCPUs (AMD EPYC), summing to 62 s.", "BoltzTraP2, band interpolation and Boltzmann transport, 2 runs (4 atoms, 3 bands): 7 s (80 irreducible k-points) and 8 s (208 irreducible k-points) on 4 vCPUs (AMD EPYC).", "Together these used 5.1 vCPU-minutes."]}}